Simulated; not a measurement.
{"formula": "Cu2CoMn3(PO4)6", "space_group": "P1", "property": "Bader charges", "method": {"name": "r²SCAN+U (U = 3 eV on Cu, 2.3 eV on Co and 1.7 eV on Mn), with Bader's analysis of the density", "program": "our DFT code", "known_error": "In our tests on over 100 crystals, our DFT code's and VASP's mean charges of an element differed by 0.01 e in the median, and by about 0.3 e at most, in perchlorates, where our DFT code's match a calculation with all the electrons."}, "notes": ["Sites are numbered by element in the order of the structure's list, and are given only where an element's atoms differ by 0.05 e or more.", "A Bader charge is not an oxidation state: in a salt it's usually smaller, and in an alloy it also counts how the atoms share the space.", "Our own script averages the atoms' charges, and gives any maximum of the density on a bond between two like atoms of a non-metal or metalloid to those atoms.", "The remaining notes are on the crystal's structure and ground state.", "In our tests on ten oxides and oxychlorides of divalent Cu, the gap in r²SCAN with a U missed measured ones by 0.4 eV on average, and was from 1.0 too narrow to 0.4 too wide.", "r²SCAN+U can choose the wrong magnetic order, or give one to a crystal that really has none.", "Where Cu is beyond divalent, the gap and the moments can be false: r²SCAN with a U gave both to LaCuO₃, whose films are paramagnetic metals (Wang et al., arXiv:2504.07369, 2025).", "With a U, an order of the d orbitals can distort a crystal far more than it really does."], "caution": "The crystal's structure or ground state is in some doubt; see the notes after the results.", "structure": {"cell": {"a": 8.164, "b": 8.291, "c": 8.434, "alpha": 117.81, "beta": 92, "gamma": 118.4}, "sites": [["Cu", "1a", 0, 0, 0], ["Cu", "1a", 0.4989, 0.0048, 0.5037], ["Co", "1a", 0.3565, 0.2879, 0.6469], ["Mn", "1a", 0.139, 0.7145, 0.8549], ["Mn", "1a", 0.6363, 0.711, 0.3505], ["Mn", "1a", 0.8599, 0.2856, 0.145], ["P", "1a", 0.0421, 0.7866, 0.2473], ["P", "1a", 0.2526, 0.516, 0.4676], ["P", "1a", 0.4462, 0.207, 0.9604], ["P", "1a", 0.5494, 0.7888, 0.0354], ["P", "1a", 0.7465, 0.4832, 0.5297], ["P", "1a", 0.9543, 0.2159, 0.7551], ["O", "1a", 0.0092, 0.4473, 0.8269], ["O", "1a", 0.0513, 0.8161, 0.0751], ["O", "1a", 0.0871, 0.334, 0.2718], ["O", "1a", 0.1058, 0.174, 0.6854], ["O", "1a", 0.1902, 0.6352, 0.6264], ["O", "1a", 0.2407, 0.0142, 0.9348], ["O", "1a", 0.244, 0.9587, 0.4047], ["O", "1a", 0.3185, 0.39, 0.5032], ["O", "1a", 0.3868, 0.8199, 0.9944], ["O", "1a", 0.412, 0.6962, 0.4466], ["O", "1a", 0.4333, 0.1731, 0.7647], ["O", "1a", 0.4626, 0.4093, 0.1106], ["O", "1a", 0.5243, 0.5808, 0.8825], ["O", "1a", 0.5602, 0.8205, 0.2311], ["O", "1a", 0.5866, 0.3062, 0.552], ["O", "1a", 0.6154, 0.1861, 0.006], ["O", "1a", 0.6845, 0.61, 0.4911], ["O", "1a", 0.7511, 0.0534, 0.602], ["O", "1a", 0.7557, 0.9801, 0.0612], ["O", "1a", 0.8083, 0.3603, 0.3716], ["O", "1a", 0.8843, 0.8207, 0.309], ["O", "1a", 0.9118, 0.6642, 0.726], ["O", "1a", 0.9465, 0.1837, 0.9258], ["O", "1a", 0.9968, 0.5605, 0.1849]], "relaxed_in": "r²SCAN+U (U = 3 eV on Cu, 2.3 eV on Co and 1.7 eV on Mn)", "starting_structure": "a calculated one from the Alexandria database"}, "values": {"mean_charges_e": {"Cu": 1.39, "Co": 1.9, "Mn": 2.09, "P": 3.9, "O": -1.43}, "charges_of_unlike_sites_e": {"Mn1": 2.14, "Mn2": 1.99, "Mn3": 2.14, "O1": -1.42, "O2": -1.38, "O3": -1.38, "O4": -1.47, "O5": -1.42, "O6": -1.36, "O7": -1.46, "O8": -1.44, "O9": -1.42, "O10": -1.45, "O11": -1.45, "O12": -1.51, "O13": -1.48, "O14": -1.44, "O15": -1.46, "O16": -1.42, "O17": -1.46, "O18": -1.48, "O19": -1.38, "O20": -1.41, "O21": -1.47, "O22": -1.38, "O23": -1.38, "O24": -1.41}, "mean_basin_volumes_Å3": {"Cu": 10.4, "Co": 7.5, "Mn": 6.9, "P": 2.8, "O": 14.6}}, "ground_state": {"method": "r²SCAN+U", "program": "our DFT code", "energy_above_hull_meV_per_atom": 55, "magnetic_order": "ferrimagnetic", "kind_of_order_is_decided_in_this_method": false}, "notes_on_the_results": {"notes": ["The remaining notes are on the crystal's structure and ground state.", "The crystal's relaxation began in space group R3 with 36 atoms in the primitive cell, and didn't keep that symmetry."]}, "run_times": {"this_property": ["Our DFT code, r²SCAN+U single point with Bader charges (36 atoms, 5×5×5 k-mesh, spin-polarised): 5.0 min on 16 vCPUs (AMD EPYC)."]}}